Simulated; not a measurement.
{"formula": "KPu4Cl12", "space_group": "Im-3", "property": "magnetic ground state among collinear orders", "method": {"name": "r²SCAN+rVV10", "program": "dft", "known_error": "On compounds of Ce, Yb and the actinides in our tests, it told rightly whether a magnet has a net moment or is an antiferromagnet in 29 of 41, and gave moments to 30 of 43 that have no magnetic order."}, "notes": ["The moments are spins alone, and a site's is that within a sphere whose radius is about 0.4 of its atom's shortest bond.", "The values with spin–orbit coupling rest on a further run, with no atom moved and the spins started along c. All the others leave it out. A small change in an actinide's spin doesn't show that the coupling matters little.", "The polarisation is averaged over about 0.1 eV.", "A partly filled 5f shell has several states in r²SCAN, and a calculation can end in one that is up to 0.1 eV per atom above the lowest, with another gap and another ranking of the magnetic orders.", "The moments on plutonium are the spins alone, without the orbital moment, which opposes the spin and is usually as large or larger. The real moments on plutonium, and their order, may be quite different, or they may vanish. With five 5f electrons plutonium's real moment is about 1 μB at most, and with six it is zero, so a larger spin here doesn't mean a larger real moment.", "r²SCAN+rVV10 can give a metal moments that are too large, or that the real one lacks, and can choose the wrong order."], "caution": "Some of these results are doubtful; see the notes after them.", "structure": {"cell": {"a": 10.317}, "sites": [["K", "2a", 0, 0, 0], ["Pu", "8c", 0.25, 0.25, 0.25], ["Cl", "24g", 0, 0.1709, 0.2963]], "relaxed_in": "r²SCAN+rVV10", "starting_structure": "a calculated one from the Alexandria database"}, "values": {"magnetic_order": "ferromagnetic", "kind_of_order_is_decided_in_this_method": true, "net_moment_μB_per_formula_unit": 21.0, "magnetisation_T": 0.45, "site_moments_μB": {"Pu": 4.91}, "spin_polarisation_at_fermi_level_percent": 100, "whole_band_gap_of_the_insulating_spin_eV": 5.84, "with_spin_orbit": {"sizes_of_spin_moments_μB": {"Pu": 4.75}, "net_spin_moment_μB_per_formula_unit": 20.42}, "without_it_on_the_same_k_points": {"sizes_of_spin_moments_μB": {"Pu": 4.91}, "net_spin_moment_μB_per_formula_unit": 21.0}, "list_of_orders_from_another_structure_or_filling": [{"order": "parallel spins", "energy_meV_per_magnetic_atom": 0}, {"order": "spins opposed in none of the Pu–Pu pairs at 5.15 Å and all at 5.18 Å", "energy_meV_per_magnetic_atom": 11.2}, {"order": "spins opposed in half of the Pu–Pu pairs at 5.15 Å and none at 5.18 Å", "energy_meV_per_magnetic_atom": 13.6}, {"order": "spins opposed in half of the Pu–Pu pairs at 5.15 Å and all at 5.18 Å", "energy_meV_per_magnetic_atom": 15.4}]}, "ground_state": {"method": "r²SCAN+rVV10", "program": "dft", "energy_above_hull_meV_per_atom": 97}, "notes_on_the_results": {"notes": ["By their coarse meshes of k-points, the list's energies can be several meV off.", "The runs in the list of orders had another structure, spin state or filling of the orbitals than the ground state, so their energies don't measure the coupling of its spins.", "This is the lowest state found from 16 collinear starts. The list's distances and energies, per Pu, are from rougher runs with fewer k-points, on one structure close to the final one. With the two compared states relaxed and with the full k-points, the best other state lies 4.1 meV per Pu higher. The list leaves out further states, from +18.4 up.", "Parallel spins gain 31 meV per Pu on leaving the crystal's symmetry, under which the electrons share a degenerate level's orbitals equally. That comes from filling some of those orbitals rather than others, together with the distortion, and mostly from the filling if the atoms hardly move.", "Spin–orbit coupling, which the search of orders leaves out, splits an f shell's levels by itself, so the real crystal may gain nothing by distorting.", "A distortion to a lower symmetry strains the crystal by up to 0.4%, which is averaged out in the structure that is given.", "The ground state's Fermi level lies about 0.1 eV above a gap of about 0.6 eV, with 1 electron between them for every 17 atoms. It is a half-metal, with its gap in the minority spin. r²SCAN puts the filled 5f levels of plutonium too high and the empty ones too low, which can close a gap, and then makes its magnetic order and spin polarisation unreliable. Such salts are usually insulators, so the real crystal may well have a gap."]}}